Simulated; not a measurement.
{"formula": "CaLa8Ru4", "space_group": "C2/m", "property": "electric field gradients and quadrupole couplings", "method": {"name": "r²SCAN", "program": "dft", "known_error": "In our tests on 74 crystals, 83 quadrupole couplings of various elements lay typically 10% from the measured ones, and within 25% four times in five, though small ones can be far off."}, "notes": ["The gradients are for atoms at rest. Vzz is the tensor's principal value of largest size. A coupling is the size of eQVzz/h, for the isotope's tabulated quadrupole moment Q (Stone, IAEA, INDC(NDS)-0833, 2021). A site's number counts its element's sites in the structure's order."], "caution": "Some of these results are doubtful; see the notes after them.", "structure": {"cell": {"a": 19.313, "b": 4.293, "c": 13.851, "beta": 132.89}, "sites": [["Ca", "2a", 0, 0, 0], ["La", "4i", 0.041, 0, 0.6989], ["La", "4i", 0.3054, 0, 0.9541], ["La", "4i", 0.3238, 0, 0.3825], ["La", "4i", 0.37, 0, 0.6874], ["Ru", "4i", 0.1726, 0, 0.4664], ["Ru", "4i", 0.3354, 0, 0.1912]], "relaxed_in": "r²SCAN", "starting_structure": "a calculated one from the Alexandria database"}, "values": {"sites": {"Ca": {"Vzz_1e21_V_per_m2": 0.72, "asymmetry": 0.73, "isotope": "43Ca", "quadrupole_coupling_size_MHz": 0.707, "highest_NQR_line_MHz": 0.143}, "La1": {"Vzz_1e21_V_per_m2": -4.84, "asymmetry": 0.02, "Vzz_axis": "at 54° to its shortest bond (to Ru)", "isotope": "139La", "quadrupole_coupling_size_MHz": 24.1, "highest_NQR_line_MHz": 5.16}, "La2": {"Vzz_1e21_V_per_m2": 2.7, "asymmetry": 0.42, "Vzz_axis": "at 66° to its shortest bond (to Ru)", "isotope": "139La", "quadrupole_coupling_size_MHz": 13.4, "highest_NQR_line_MHz": 2.82}, "La3": {"Vzz_1e21_V_per_m2": -5.01, "asymmetry": 0.62, "Vzz_axis": "along b", "isotope": "139La", "quadrupole_coupling_size_MHz": 24.9, "highest_NQR_line_MHz": 5.13}, "La4": {"Vzz_1e21_V_per_m2": -2.05, "asymmetry": 0.79, "Vzz_axis": "at 85° to its shortest bond (to Ru)", "isotope": "139La", "quadrupole_coupling_size_MHz": 10.2, "highest_NQR_line_MHz": 2.04}, "Ru1": {"Vzz_1e21_V_per_m2": -7.42, "asymmetry": 0.35, "isotope": "101Ru", "quadrupole_coupling_size_MHz": 82.5, "highest_NQR_line_MHz": 24.2}, "Ru2": {"Vzz_1e21_V_per_m2": -3.29, "asymmetry": 0.71, "isotope": "101Ru", "quadrupole_coupling_size_MHz": 36.5, "highest_NQR_line_MHz": 10.1}}}, "ground_state": {"method": "r²SCAN", "program": "dft", "energy_above_hull_meV_per_atom": 67, "magnetic_order": "none"}, "notes_on_the_results": {"notes": ["At Ca, Ru1 and Ru2, a coarser mesh of k-points may change the gradient by up to a quarter, or by 0.04 × 10²¹ V/m² where it is small."]}, "run_times": {"this_property": ["r²SCAN single point with electric field gradients, 2 runs (13 atoms): 21 s (240 k-points) and 41 s (540 k-points) on 16 vCPUs (AMD EPYC)."]}}